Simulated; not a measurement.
{"formula": "YAcFe2O6", "space_group": "Cm", "property": "electric field gradients and quadrupole couplings", "method": {"name": "r²SCAN+U (U = 2.5 eV on Fe)", "program": "dft", "known_error": "In our tests on 74 crystals, none a known magnet or with a U, 83 quadrupole couplings lay typically 10% from the measured ones, but small ones can be far off, and in four salts with nearly degenerate d orbitals Fe's Mössbauer splittings were mostly 1.6 to 3 times too large."}, "notes": ["The gradients are for atoms at rest. Vzz is the tensor's principal value of largest size. A coupling is the size of eQVzz/h, for the isotope's tabulated quadrupole moment Q (Stone, IAEA, INDC(NDS)-0833, 2021). A site's number counts its element's sites in the structure's order.", "We haven't compared a gradient at Ac with measurement, so the known error doesn't cover it.", "The gradients are those of the magnetic state, whose order, uneven filling of the orbitals or slight distortion can give a site a gradient or an asymmetry that the structure's symmetry forbids. Where it makes a site's atoms differ, the largest is given. An NQR line leaves out the hyperfine field of that order, which would split it.", "The values leave out spin–orbit coupling.", "The remaining notes are on the crystal's structure and ground state.", "In our tests on oxides, the gap in r²SCAN with a U missed measured ones by 0.5 eV on average, and was about as often too wide as too narrow.", "r²SCAN+U can choose the wrong magnetic order, or give one to a crystal that really has none."], "values": {"sites": {"Y": {"Vzz_1e21_V_per_m2": -4.95, "asymmetry": 0.78}, "Fe": {"Vzz_1e21_V_per_m2": -1.31, "asymmetry": 0.29}, "Ac": {"Vzz_1e21_V_per_m2": -30.4, "asymmetry": 0.51}, "O1": {"Vzz_1e21_V_per_m2": 3.72, "asymmetry": 0.15, "Vzz_axis": "along b", "isotope": "17O", "quadrupole_coupling_size_MHz": 2.31, "highest_NQR_line_MHz": 0.688}, "O2": {"Vzz_1e21_V_per_m2": 4.73, "asymmetry": 0.67, "Vzz_axis": "along b", "isotope": "17O", "quadrupole_coupling_size_MHz": 2.93, "highest_NQR_line_MHz": 0.818}, "O3": {"Vzz_1e21_V_per_m2": 4.07, "asymmetry": 0.41, "Vzz_axis": "towards a neighbouring Fe", "isotope": "17O", "quadrupole_coupling_size_MHz": 2.52, "highest_NQR_line_MHz": 0.732}, "O4": {"Vzz_1e21_V_per_m2": 3.77, "asymmetry": 0.04, "Vzz_axis": "towards a neighbouring Fe", "isotope": "17O", "quadrupole_coupling_size_MHz": 2.33, "highest_NQR_line_MHz": 0.7}}}, "structure": {"cell": {"a": 7.857, "b": 7.821, "c": 5.554, "beta": 134.84}, "sites": [["Y", "2a", 0, 0, 0], ["Fe", "4b", 0.0216, 0.2504, 0.5449], ["Ac", "2a", 0.5194, 0, 0.0468], ["O", "2a", 0.0212, 0, 0.4319], ["O", "2a", 0.5653, 0, 0.6561], ["O", "4b", 0.2553, 0.1932, 0.0528], ["O", "4b", 0.2876, 0.2935, 0.5758]], "relaxed_in": "r²SCAN+U (U = 2.5 eV on Fe)", "starting_structure": "a calculated one from the Alexandria database"}, "ground_state": {"method": "r²SCAN+U", "program": "dft", "energy_above_hull_meV_per_atom": 47, "magnetic_order": "antiferromagnetic"}, "notes_on_the_results": {"notes": ["By Löwdin's projections, O2's p orbital along the axis of Vzz holds 1.64 electrons, and the two across it 1.71 each on average; O3's p orbital along the axis of Vzz holds 1.65 electrons, and the two across it 1.71 each on average; O4's p orbital along the axis of Vzz holds 1.66 electrons, and the two across it 1.70 each on average. These counts move charge from anions to cations, so they compare only between sites with like neighbours, and to about 0.03 electron. In our tests an imbalance of under 0.2 electron followed the gradient poorly."]}, "run_times": {"this_property": ["r²SCAN+U single point with electric field gradients (10 atoms, 300 k-points, spin-polarised): 51 s on 16 vCPUs (Intel Xeon).", "r²SCAN+U single point (10 atoms, 300 k-points, spin-polarised): 56 s on 16 vCPUs (Intel Xeon).", "Together these used 29 vCPU-minutes."]}}